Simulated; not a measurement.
{"formula": "Cd2GeO4", "space_group": "Pnma", "property": "relaxed structure and ground state", "method": {"name": "PBEsol", "program": "dft", "in_general": "The crystal is relaxed with density functional theory in a plane-wave PAW code, using PBEsol, a GGA functional, with spin. DFT starts from a learned potential's guess (PET-MAD or PET-OMat) where that lies near the starting structure, and from the starting structure too where the guess goes far. A few collinear magnetic orders are tried wherever a moment survives, and the relaxation keeps the starting symmetry unless such an order lowers it. All this is at 0 K, for perfectly ordered crystals, without zero-point energy, spin–orbit coupling, a Hubbard U or long-range dispersion forces."}, "structure": {"cell": {"a": 11.179, "b": 6.572, "c": 5.213}, "sites": [["Cd", "4a", 0, 0, 0], ["Cd", "4c", 0.2199, 0.25, 0.4891], ["Ge", "4c", 0.4019, 0.25, 0.9334], ["O", "4c", 0.0482, 0.25, 0.7112], ["O", "4c", 0.403, 0.25, 0.2695], ["O", "8d", 0.1652, 0.5374, 0.2778]], "relaxed_in": "PBEsol", "starting_structure": "a measured one from the Crystallography Open Database", "before_relaxation": {"space_group": "Pnma", "cell": {"a": 11.12, "b": 6.57, "c": 5.19}, "sites": [["Cd", "4a", 0, 0, 0], ["Cd", "4c", 0.221, 0.25, 0.478], ["Ge", "4c", 0.4, 0.25, 0.93], ["O", "4c", 0.041, 0.25, 0.706], ["O", "4c", 0.4, 0.25, 0.254], ["O", "8d", 0.164, 0.528, 0.276]]}}, "values": {"volume_Å3_per_atom": 13.68, "density_g_per_cm3": 6.27, "formation_energy_eV_per_atom": -1.412, "band_gap_eV": 1.1, "least_direct_gap_eV": 1.1, "magnetic_order": "none"}, "measured": ["Measured at an unlisted temperature: a = 11.120 Å, b = 6.570 Å and c = 5.190 Å (Kristallografiya 17, 217, 1972; COD 1525661). The relaxed volume is 1.0% larger. In the measured cell, the relaxed fractional coordinates put every atom within 0.09 Å of its measured place."], "notes_on_the_results": {"notes": ["Relaxed Cd₂GeO₄: space group Pnma, 28 atoms in the primitive cell, 13.68 Å³ per atom, 6.27 g/cm³", "Neighbours: Cd1 has 6 O (2 at 2.29, 2 at 2.31 and 2 at 2.36 Å) [CdO₆ octahedron, angles 73 to 107°]. Cd2 has 6 O at 2.24 to 2.42 Å [CdO₆ octahedron, angles 70 to 113°]. Ge has 4 O (1 at 1.75, 2 at 1.78 and 1 at 1.80 Å) [GeO₄ tetrahedron, angles 101 to 117°]. O1 has 1 Ge at 1.80 Å and 3 Cd (1 at 2.24 and 2 at 2.29 Å). O2 has 1 Ge at 1.75 Å and 3 Cd (2 at 2.31 and 1 at 2.35 Å). O3 has 1 Ge at 1.78 Å and 3 Cd (1 at 2.27, 1 at 2.36 and 1 at 2.42 Å). The shortest Cd–Ge distance is 3.00 Å and Cd–Cd 3.29 Å.", "Formation energy: −1.412 eV per atom, from hcp Cd (space group P6_3/mmc), Ge (space group Fd-3m) and O₂ molecules.", "Magnetism: no moments survive from a start with parallel spins.", "Band gap (PBEsol): 1.10 eV, direct, at Γ."]}, "run_times": {"this_calculation": ["The learned potential PET-MAD, first guess at the structure, which DFT may not use (28 atoms): 11 s on 4 vCPUs (AMD EPYC).", "PBEsol single point, 2 runs (28 atoms): 16 s (108 k-points) and 39 s (24 k-points, spin-polarised) on 4 vCPUs.", "PBEsol relaxation (28 atoms, 24 k-points, 5 steps): 14 s on 4 vCPUs (AMD EPYC).", "PBEsol single point with band energies (28 atoms, 24 k-points, bands at 54 k-points): 11 s on 16 vCPUs (Intel Xeon).", "PBEsol single point with band energies (28 atoms, 24 k-points, bands at 4 k-points): 8 s on 4 vCPUs (AMD EPYC).", "Together these used 8.8 vCPU-minutes."]}}